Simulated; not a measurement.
{"formula": "CdSb", "space_group": "Pbca", "property": "the electronic and static permittivities, Born charges and optical vibrations at Γ", "method": {"name": "a repeat of the dielectric response, starting from the crystal as relaxed in r²SCAN+rVV10", "program": "VASP 6.6.1; our DFT code", "the_first_calculation_was_run_in": "r²SCAN+rVV10", "as_run": ["The electronic permittivity wasn't repeated. In r²SCAN+rVV10 the least direct gap is only 0.59 eV, and under 1 eV VASP's response needs more k-points than we give it time for. The ions' part of the permittivity wasn't repeated."], "the_first_calculation_in_general": "Perturbation theory gives the electronic permittivity and, except in most magnets, the Born charges. Where it can't take the ground state's functional, another stands in. Harmonic vibrations give the ions' part. Against measurements, r²SCAN's electronic permittivity was typically 5% off (HSE06's 2%), at worst 31% high or 66% low, and the top frequency 3%. Across 120 crystals, r²SCAN's static permittivity was typically 4% off below 20, and 21% above. Our DFT code gives the electrons' response and force constants. A repeat uses VASP. Our own scripts take slopes where runs give only forces or Berry phases, impose symmetry and sum rules, find the modes, and apply Gonze and Lee's formulas."}, "notes": ["VASP calculated the vibrations at Γ from displacements in r²SCAN+rVV10, for the crystal as our DFT code relaxed it."], "caution": "Some of these results are doubtful; see the notes after them.", "structure": {"cell": {"a": 6.495, "b": 8.283, "c": 8.573}, "sites": [["Cd", "8c", 0.0457, 0.1207, 0.1334], ["Sb", "8c", 0.1398, 0.574, 0.8966]], "relaxed_in": "r²SCAN+rVV10", "starting_structure": "a measured one from the Crystallography Open Database"}, "values": {"lowest_optical_vibration_at_Γ_in_cm⁻¹": 27, "highest_vibration_at_Γ_without_the_longitudinal_shift_in_cm⁻¹": 175}, "notes_on_the_results": {"notes": ["The electronic permittivity wasn't repeated. In r²SCAN+rVV10 the least direct gap is only 0.59 eV, and under 1 eV VASP's response needs more k-points than we give it time for. The ions' part of the permittivity wasn't repeated.", "The Born charges weren't repeated either, so only the lowest and highest transverse frequencies count as repeated.", "Optical vibrations at Γ run from 27 to 175 cm⁻¹, and number 45. The lowest one's kinetic energy is 61% Cd and 39% Sb, and the highest one's 86% Sb and 14% Cd. In a polar crystal these are the transverse frequencies."]}, "run_times": {"this_calculation": ["Our DFT code, r²SCAN+rVV10 finite-difference Γ-point phonons with their ground state (16 atoms, 350 k-points): 15 min on 16 vCPUs (AMD EPYC)."]}}